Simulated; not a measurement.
{"formula": "BaCu3V2O8(OH)2", "space_group": "C2/m", "property": "band gap and magnetic moments under pressure", "method": {"name": "r²SCAN, from cells of slightly less and more volume with the shape and atoms relaxed, at 0 K", "program": "dft", "known_error": "In our tests of r²SCAN on nine mostly stiff crystals without moments, the gap's dE/d ln V was on average 1.0 eV from the measured one and its dE/dP 7 meV per GPa, though a soft crystal's error per GPa can be many times that, and those tests say nothing of a magnet's slopes."}, "notes": ["The remaining notes are on the crystal's structure and ground state.", "r²SCAN can choose the wrong magnetic order, or give one to a crystal that really has none."], "caution": "Some of these results are doubtful; see the notes after them.", "values": {"gap_slope_with_pressure_meV_per_GPa": -10.6, "gap_slope_with_log_volume_eV": 0.96, "least_direct_gap_slope_with_log_volume_eV": 0.64, "log_moment_slope_with_log_volume": 0.16, "hydrostatic_bulk_modulus_GPa": 90.5}, "structure": {"cell": {"a": 10.162, "b": 5.954, "c": 7.878, "beta": 118.54}, "sites": [["Ba", "2a", 0, 0, 0], ["Cu", "2c", 0, 0, 0.5], ["Cu", "4f", 0.25, 0.25, 0.5], ["V", "4i", 0.4212, 0, 0.2308], ["O", "4i", 0.2108, 0, 0.623], ["O", "4i", 0.2845, 0, 0.2949], ["O", "4i", 0.3402, 0, 0.9891], ["O", "8j", 0.0299, 0.255, 0.3184], ["H", "4i", 0.2631, 0, 0.7695]], "relaxed_in": "r²SCAN", "starting_structure": "a measured one from the Crystallography Open Database"}, "ground_state": {"method": "r²SCAN", "program": "dft", "energy_above_hull_meV_per_atom": 0, "band_gap_eV": 1.01, "magnetic_order": "antiferromagnetic"}, "notes_on_the_results": {"notes": ["With 2% less and more volume (steps of 0.02 in ln V), and the shape and atoms relaxed, in the same magnetic order, the pressure changes by +1.93 and −1.69 GPa, which is a bulk modulus of 90.5 GPa. Each 1% of volume changes a by 0.36%, b by 0.42% and c by 0.37%, and the angles too.", "The r²SCAN gap changes by −21 meV when squeezed and by +17 meV when stretched, so dE/d ln V is 0.96 eV and dE/dP is −10.6 meV per GPa.", "The least direct gap changes by −14 meV when squeezed and by +11 meV when stretched, so its dE/d ln V is 0.64 eV and its dE/dP is −7.0 meV per GPa.", "The integral of the spin density's size, which is 0.15 μB per atom, changes by −0.34% when squeezed and by +0.28% when stretched, so d ln m/d ln V is 0.16.", "Its elastic constants didn't settle whether the structure is mechanically stable, and these results are for it with its symmetry kept.", "A slope of under 1 eV in the volume is within the method's error, so even its sign is unsure.", "The remaining notes are on the crystal's structure and ground state.", "In its magnetic order, a distortion shifts atoms by up to 0.07 Å, which is averaged out in the structure that is given.", "Without a U, the gap in r²SCAN of a compound with moments on an open d shell can be several times too narrow."]}, "run_times": {"this_property": ["r²SCAN relaxation in a fixed cell, 7 runs (36 atoms, 100 k-points, spin-polarised): from 68 s (1 step) to 4.1 min (6 steps) on 16 vCPUs (AMD EPYC), summing to 17 min.", "r²SCAN single point with band energies, 3 runs (36 atoms, 100 k-points, bands at 38 k-points, spin-polarised): 65 to 72 s each on 16 vCPUs (AMD EPYC), summing to 3.4 min.", "Together these used 5.5 vCPU-hours."]}}